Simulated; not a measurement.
{"formula": "CaCuSi4O10", "space_group": "P4/ncc", "property": "orbital make-up of the electronic states", "method": {"name": "r²SCAN+U (U = 3 eV on Cu), with Löwdin's projections of the states", "program": "our DFT code", "known_error": "In our tests on eleven compounds of Cr to Ni, VASP's U, which acts on other orbitals than our DFT code's, gave the d states 1 to 9 points more of the valence edge, in one made the lowest empty state another band's, and moved the d states' centre up by up to 0.4 eV and the anion's p down by up to 0.6 in the five where those were compared, while another choice of orbitals often changes a share by 10 to 60% of itself."}, "notes": ["Our DFT code projects the states on free atoms' orbitals, made orthogonal by Löwdin's method, and our own script averages over energy, so counts and shares are approximate.", "A shell's centre is the mean energy of the middle 80% of its filled states, over all its element's atoms, and its marks are the means around their 10% and 90% points. Its count includes its share of the bonds, so a formally empty shell has one too.", "What a shell has below the lowest energy that is counted, as in the 2s bands of N, O and F, is left out, so its count can be short.", "Energies are from the valence-band top, and states are counted down to −12 eV. A shell may have gaps between its marks, so its centre is a mean and needn't be a level. Weight in a distant band can pull a mark far out, and the centre too.", "The U lowers the filled states of the shell that it acts on and raises the empty ones, so these figures depend on its size.", "The shares of the highest filled and the lowest empty state are means over any states that are degenerate with them. Those within 0.3 eV can differ, since a flatter band nearby can outweigh that state.", "The rest of the states lies in shells that aren't named, such as most elements' outer s, or in no orbital, as between the atoms. Most metals' empty p shells aren't projected on, so their neighbours' counts and shares take in part of that weight.", "The empty d shell of Ca is projected on for the shares, and not for the counts.", "The d shell of Ca is wide enough to take in part of the neighbours' states, so its weight in the filled states can be too high.", "The remaining notes are on the crystal's structure and ground state.", "In our tests on ten oxides and oxychlorides of divalent Cu, the gap in r²SCAN with a U missed measured ones by 0.4 eV on average, and was from 1.0 too narrow to 0.4 too wide.", "r²SCAN+U can choose the wrong magnetic order, or give one to a crystal that really has none."], "caution": "The crystal's structure or ground state is in some doubt; see the notes after the results.", "structure": {"origin_choice": 2, "cell": {"a": 7.312, "c": 15.147}, "sites": [["Ca", "4b", 0.75, 0.25, 0], ["Cu", "4c", 0.25, 0.25, 0.0817], ["Si", "16g", 0.0022, 0.0734, 0.3531], ["O", "8f", 0.5392, 0.4608, 0.25], ["O", "16g", 0.0027, 0.707, 0.6258], ["O", "16g", 0.0063, 0.1485, 0.0816]], "relaxed_in": "r²SCAN+U (U = 3 eV on Cu)", "starting_structure": "a measured one from the Crystallography Open Database"}, "values": {"filled_shells": {"Cu 3d": {"electrons_per_atom": 9.2, "centre_eV": -3.1, "lower_mark_eV": -5.2, "upper_mark_eV": -1.3}, "Si 3p": {"electrons_per_atom": 0.9, "centre_eV": -5.45, "lower_mark_eV": -8.1, "upper_mark_eV": -2.3}, "O 2p": {"electrons_per_atom": 5.2, "centre_eV": -3.45, "lower_mark_eV": -7.5, "upper_mark_eV": -1.1}}, "shares_within_0.3_eV_of_the_valence_band_top_percent": {"O 2p": 68, "Cu 3d": 23, "Si 3p": 2, "Ca 3d": 1, "the rest": 6}, "shares_within_0.3_eV_of_the_conduction_band_bottom_percent": {"Cu 3d": 68, "O 2p": 23, "Si 3p": 1, "Ca 3d": 1, "the rest": 7}, "shares_of_the_highest_filled_state_percent": {"O 2p": 70, "Cu 3d": 22, "Si 3p": 2, "the rest": 6}, "shares_of_the_lowest_empty_state_percent": {"Cu 3d": 68, "O 2p": 22, "Ca 3d": 1, "Si 3p": 1, "the rest": 8}, "other_spins_edge_below_the_valence_band_top_eV": 0.6, "other_spins_edge_above_the_conduction_band_bottom_eV": 1.79, "top_and_bottom_have_opposite_spins": true}, "ground_state": {"method": "r²SCAN+U", "program": "our DFT code", "energy_above_hull_meV_per_atom": 7, "magnetic_order": "ferromagnetic", "kind_of_order_is_decided_in_this_method": false}, "notes_on_the_results": {"notes": ["The remaining notes are on the crystal's structure and ground state.", "The magnetic order is undecided, since the lowest states are too close to rank with confidence.", "The electrons with a U may settle in several states, and this is the lowest that a search found in this cell."]}, "run_times": {"this_property": ["Our DFT code, r²SCAN+U single point with density of states, 2 runs (64 atoms, 48 k-points, 256-point k-mesh for the density of states, spin-polarised): 6.0 to 6.2 min each on 16 vCPUs (AMD EPYC).", "Of these, the runs added for the analysis of the shells (methods run: r²SCAN+U) used 99 vCPU-minutes.", "Of these, the runs added for the analysis of the band edges (methods run: r²SCAN+U) used 97 vCPU-minutes.", "A calculation may also rest on runs that weren't added for it."]}}